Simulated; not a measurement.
{"formula": "C12H16N6O6", "space_group": "P2_1/c", "property": "electric field gradients and quadrupole couplings", "method": {"name": "r²SCAN+rVV10", "program": "dft", "known_error": "In our tests on 74 crystals, 83 quadrupole couplings of various elements lay typically 10% from the measured ones, and within 25% four times in five, though small ones can be far off."}, "notes": ["The gradients are for atoms at rest. Vzz is the tensor's principal value of largest size. A coupling is the size of eQVzz/h, for the isotope's tabulated quadrupole moment Q (Stone, IAEA, INDC(NDS)-0833, 2021). A site's number counts its element's sites in the structure's order.", "Our tests had no ²H, and no ¹⁴N in a molecule. Where water or a CH₃, NH₃ or NH₄ group turns, a measured coupling is an average, and can be far smaller.", "The remaining notes are on the crystal's structure and ground state.", "In a crystal of molecules, the gap in r²SCAN+rVV10 was typically 35 to 45% narrower than by G₀W₀ in our tests."], "caution": "Some of these results are doubtful; see the notes after them.", "values": {"sites": {"C1": {"Vzz_1e21_V_per_m2": -2.85, "asymmetry": 0.06}, "C2": {"Vzz_1e21_V_per_m2": -2.17, "asymmetry": 0.66}, "C3": {"Vzz_1e21_V_per_m2": 3.8, "asymmetry": 0.21}, "C4": {"Vzz_1e21_V_per_m2": 4.06, "asymmetry": 0.32}, "C5": {"Vzz_1e21_V_per_m2": 3.72, "asymmetry": 0.33}, "C6": {"Vzz_1e21_V_per_m2": 2.24, "asymmetry": 0.67}, "H1": {"Vzz_1e21_V_per_m2": 2.89, "asymmetry": 0.07, "isotope": "2H", "quadrupole_coupling_size_MHz": 0.2, "highest_NQR_line_MHz": 0.153}, "H2": {"Vzz_1e21_V_per_m2": 2.95, "asymmetry": 0.07, "isotope": "2H", "quadrupole_coupling_size_MHz": 0.204, "highest_NQR_line_MHz": 0.157}, "H3": {"Vzz_1e21_V_per_m2": 2.57, "asymmetry": 0.07, "isotope": "2H", "quadrupole_coupling_size_MHz": 0.177, "highest_NQR_line_MHz": 0.136}, "H4": {"Vzz_1e21_V_per_m2": 2.54, "asymmetry": 0.08, "isotope": "2H", "quadrupole_coupling_size_MHz": 0.176, "highest_NQR_line_MHz": 0.135}, "H5": {"Vzz_1e21_V_per_m2": 2.59, "asymmetry": 0.06, "isotope": "2H", "quadrupole_coupling_size_MHz": 0.179, "highest_NQR_line_MHz": 0.137}, "H6": {"Vzz_1e21_V_per_m2": 2.53, "asymmetry": 0.09, "isotope": "2H", "quadrupole_coupling_size_MHz": 0.175, "highest_NQR_line_MHz": 0.135}, "H7": {"Vzz_1e21_V_per_m2": 2.58, "asymmetry": 0.05, "isotope": "2H", "quadrupole_coupling_size_MHz": 0.178, "highest_NQR_line_MHz": 0.136}, "H8": {"Vzz_1e21_V_per_m2": 2.86, "asymmetry": 0.09, "isotope": "2H", "quadrupole_coupling_size_MHz": 0.197, "highest_NQR_line_MHz": 0.153}, "O1": {"Vzz_1e21_V_per_m2": -19.0, "asymmetry": 0.88, "isotope": "17O", "quadrupole_coupling_size_MHz": 11.7, "highest_NQR_line_MHz": 3.17}, "O2": {"Vzz_1e21_V_per_m2": -21.5, "asymmetry": 0.83, "isotope": "17O", "quadrupole_coupling_size_MHz": 13.3, "highest_NQR_line_MHz": 3.62}, "O3": {"Vzz_1e21_V_per_m2": -21.9, "asymmetry": 0.77, "isotope": "17O", "quadrupole_coupling_size_MHz": 13.6, "highest_NQR_line_MHz": 3.72}, "N1": {"Vzz_1e21_V_per_m2": -4.5, "asymmetry": 0.37, "Vzz_axis": "at 90° to its shortest bond (to C)", "isotope": "14N", "quadrupole_coupling_size_MHz": 2.23, "highest_NQR_line_MHz": 1.88}, "N2": {"Vzz_1e21_V_per_m2": -8.67, "asymmetry": 0.1, "Vzz_axis": "at 55° to its shortest bond (to C)", "isotope": "14N", "quadrupole_coupling_size_MHz": 4.28, "highest_NQR_line_MHz": 3.32}, "N3": {"Vzz_1e21_V_per_m2": -1.47, "asymmetry": 0.79, "Vzz_axis": "at 62° to its shortest bond (to O)", "isotope": "14N", "quadrupole_coupling_size_MHz": 0.726, "highest_NQR_line_MHz": 0.689}}}, "structure": {"cell": {"a": 6.958, "b": 15.284, "c": 6.669, "beta": 99.25}, "sites": [["C", "4e", 0.0531, 0.1784, 0.4112], ["C", "4e", 0.0699, 0.2313, 0.9093], ["C", "4e", 0.1056, 0.0012, 0.9852], ["C", "4e", 0.2768, 0.0533, 0.5104], ["C", "4e", 0.2973, 0.0232, 0.7287], ["C", "4e", 0.3486, 0.2183, 0.5287], ["H", "4e", 0.0421, 0.6844, 0.6456], ["H", "4e", 0.0686, 0.6354, 0.1349], ["H", "4e", 0.1747, 0.5628, 0.5213], ["H", "4e", 0.156, 0.0185, 0.4205], ["H", "4e", 0.1867, 0.0507, 0.0836], ["H", "4e", 0.3582, 0.5434, 0.2409], ["H", "4e", 0.3926, 0.0663, 0.8318], ["H", "4e", 0.4078, 0.0411, 0.4467], ["O", "4e", 0.1071, 0.0231, 0.7793], ["O", "4e", 0.3707, 0.6424, 0.8666], ["O", "4e", 0.3669, 0.7155, 0.3407], ["N", "4e", 0.2317, 0.1464, 0.4863], ["N", "4e", 0.2546, 0.2073, -0.0167], ["N", "4e", 0.451, 0.7148, 0.8883]], "relaxed_in": "r²SCAN+rVV10", "starting_structure": "a measured one from the Crystallography Open Database"}, "ground_state": {"method": "r²SCAN+rVV10", "program": "dft", "energy_above_hull_meV_per_atom": 414, "magnetic_order": "none"}, "notes_on_the_results": {"notes": ["By Löwdin's projections, N1's p orbital along the axis of Vzz holds 1.43 electrons, and the two across it 1.20 each on average; N2's p orbital along the axis of Vzz holds 1.58 electrons, and the two across it 1.15 each on average; N3's p orbital along the axis of Vzz holds 1.12 electrons, and the two across it 1.08 each on average. These counts move charge from anions to cations, so they compare only between sites with like neighbours, and to about 0.03 electron. In our tests such counts followed large changes of a gradient, but not always those of about 10%.", "Where the asymmetry is near 1, Vzz's sign and axis say little.", "The remaining notes are on the crystal's structure and ground state.", "Its volume ends 5% smaller than in the measured structure from which it began. The calculation leaves out thermal and zero-point expansion.", "Another structure of this formula, in space group P-1, made of separate C₄H₅ON₃ and C₄H₆O₄ groups, lies 281 meV per atom below the crystal."]}, "run_times": {"this_property": ["r²SCAN+rVV10 single point with electric field gradients (80 atoms, 60 k-points): 24 s on 16 vCPUs (AMD EPYC).", "r²SCAN+rVV10 single point (80 atoms, 60 k-points): 39 s on 16 vCPUs (AMD EPYC).", "Together these used 17 vCPU-minutes."]}}